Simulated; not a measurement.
{"formula": "Hf4Ru3Rh", "space_group": "I4/mmm", "property": "electric field gradients and quadrupole couplings", "method": {"name": "r²SCAN", "program": "dft", "known_error": "In our tests on 74 crystals, 83 quadrupole couplings of various elements lay typically 10% from the measured ones, and within 25% four times in five, though small ones can be far off."}, "notes": ["The gradients are for atoms at rest. Vzz is the tensor's principal value of largest size. A coupling is the size of eQVzz/h, for the isotope's tabulated quadrupole moment Q (Stone, IAEA, INDC(NDS)-0833, 2021). A site's number counts its element's sites in the structure's order.", "Spin–orbit coupling is left out, which can move the gradients at and beside Hf. In our tests it moved some heavy elements' by next to nothing, and Bi's in Bi₂Se₃ by over half."], "caution": "Some of these results are doubtful; see the notes after them.", "structure": {"cell": {"a": 4.581, "c": 12.91}, "sites": [["Hf", "8g", 0, 0.5, 0.1254], ["Ru", "2a", 0, 0, 0], ["Ru", "4e", 0, 0, 0.2502], ["Rh", "2b", 0, 0, 0.5]], "relaxed_in": "r²SCAN", "starting_structure": "a guess, made by putting other elements into another crystal's structure, and relaxing or resizing it with learned potentials"}, "values": {"sites": {"Hf": {"Vzz_1e21_V_per_m2": -1.16, "asymmetry": 0.38, "Vzz_axis": "at right angles to c", "isotope": "177Hf", "quadrupole_coupling_size_MHz": 94.4, "highest_NQR_line_MHz": 19.9}, "Ru1": {"Vzz_1e21_V_per_m2": -3.05, "asymmetry": 0.0, "isotope": "101Ru", "quadrupole_coupling_size_MHz": 34.0, "highest_NQR_line_MHz": 10.2}, "Ru2": {"Vzz_1e21_V_per_m2": 0.64, "asymmetry": 0.0, "isotope": "101Ru", "quadrupole_coupling_size_MHz": 7.1, "highest_NQR_line_MHz": 2.13}, "Rh": {"Vzz_1e21_V_per_m2": 0.13, "asymmetry": 0.0}}}, "ground_state": {"method": "r²SCAN", "program": "dft", "energy_above_hull_meV_per_atom": 27, "magnetic_order": "none"}, "notes_on_the_results": {"notes": ["At Ru1, Ru2 and Rh, a coarser mesh of k-points may change the gradient by up to a quarter, or by 0.04 × 10²¹ V/m² where it is small."]}, "run_times": {"this_property": ["r²SCAN single point with electric field gradients (8 atoms, 3,087 k-points): 18 s on 16 vCPUs (AMD EPYC).", "r²SCAN single point with electric field gradients (8 atoms, 1,600 k-points): 33 s on 4 vCPUs (AMD EPYC).", "Together these used 7.0 vCPU-minutes."]}}